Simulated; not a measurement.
{"formula": "GdScO3", "space_group": "R-3", "property": "lattice thermal conductivity", "of": {"temperature_K": 300}, "method": {"name": "the phonons' Boltzmann equation with three-phonon, four-phonon and isotope scattering but none by spins, and wave-like tunnelling between branches, on forces from r²SCAN", "program": "The DFT code, phono3py 4.13 and FourPhonon 1.3, with our own scripts for the force constants", "known_error": "In our test of r²SCAN near 300 K on 44 crystals that are bonded in three dimensions, it lay typically 13% above single crystals' measured values and 50% above polycrystals', and one in ten was off by a factor of 2. None of those was a metal or a magnet, or held hydrogen."}, "notes": ["Gd and Sc are ordered here on sites with like surroundings, over which a real sample may mix them at random. The conductivity is the ordered model's. Scattering by disorder is left out, so the disordered alloy's may be several times lower, above all where it mixes unlike masses.", "The conductivity is a mean over directions, for the perfect lattice as it is at 0 K, whether or not that survives to this temperature.", "The force constants were fitted to the forces in 142 randomly displaced supercells, with Born charges found by perturbation theory with PBEsol, on the crystal as relaxed in that.", "The forces are those of the antiferromagnetic state that was calculated, at 0 K. Heat that the spins carry is left out, and so is their scattering of phonons. That scattering would lower the lattice's part, above all where the spins are disordered. In our test at 300 K, MnF₂, MnO and MnTe, and NiO and Fe₂O₃ with a U, came out at 0.7 to 1.4 times their measured conductivities, but Cr₂O₃ at 3.4 times.", "The strongest bonds set the cubic forces' share, which says little of a loosely held atom.", "The carriers' medians are weighted by the heat that each mode carries, and that of the free path needn't be the product of the other two. These medians follow whichever modes still carry the heat, so more scattering can raise them.", "Branches are counted from the lowest at each wavevector.", "The phonons' mesh has 1,089 wavevectors, and a listed mode's share of the heat is that of all its equivalent wavevectors together. The modes nearest Γ also stand for the longer waves that the mesh misses, so their shares, and those of the lowest frequencies, depend on the mesh.", "Tunnelling between branches is in the conductivity, and is left out of the shares of the heat and of the medians.", "The heat capacity and the diffusivity too are the vibrations' alone.", "Wavevectors q are in the reciprocal axes of the conventional cell.", "The remaining notes are on the crystal's structure and ground state.", "The gap in r²SCAN is typically 20 to 30% too narrow, by our tests.", "r²SCAN can choose the wrong magnetic order, or give one to a crystal that really has none."], "structure": {"cell": {"a": 5.583, "c": 14.856}, "sites": [["Gd", "6c", 0, 0, 0.1352], ["Sc", "6c", 0, 0, 0.3509], ["O", "18f", 0.0266, 0.3072, 0.2539]], "relaxed_in": "r²SCAN", "starting_structure": "a calculated one from the Open Quantum Materials Database"}, "values": {"conductivity_W_per_m_K": 6.8, "conductivity_by_axis_W_per_m_K": {"a": 6.8, "b": 6.8, "c": 6.8}, "isotopically_pure_conductivity_W_per_m_K": 6.9, "conductivity_in_100_nm_grains_W_per_m_K": 3.8, "conductivity_by_axis_within_one_100_nm_grain_W_per_m_K": {"a": 4.0, "b": 4.0, "c": 3.6}, "frequency_below_which_heat_is_carried_in_100_nm_grains_cm-1": {"50%": 69, "90%": 270}, "percent_of_heat_by_the_lowest_three_branches_in_100_nm_grains": 68, "lattice_thermal_diffusivity_mm2_per_s": 2.7, "isochoric_heat_capacity_MJ_per_m3_K": 2.5, "heat_carriers": {"median_free_path_nm": 89, "median_speed_km_per_s": 3.1, "median_lifetime_ps": 21, "percent_of_heat_capacity_that_carries_half_the_heat": 0.39}, "frequency_below_which_heat_is_carried_cm-1": {"50%": 53, "90%": 181}, "percent_of_heat_by_frequency_cm-1": {"0 to 50": 49, "50 to 100": 33, "100 to 150": 6, "150 to 200": 3, "200 to 250": 3, "250 to 300": 2, "over 300": 4}, "percent_of_heat_by_branch": {"1": 20, "2": 35, "3": 27, "4": 3, "5": 3, "6": 2, "7 to 30": 11}, "modes_that_carry_the_most_heat": [{"branch": 3, "at": "q = (1/11, 0, 0)", "equivalent_wavevectors": 6, "frequency_cm-1": 41, "speed_km_per_s": 6.3, "lifetime_ps": 49, "percent_of_heat": 8.2}, {"branch": 2, "at": "q = (1/11, 0, 0)", "equivalent_wavevectors": 6, "frequency_cm-1": 23, "speed_km_per_s": 3.6, "lifetime_ps": 120, "percent_of_heat": 6.7}, {"branch": 2, "at": "q = (1/11, 0, 1/3)", "equivalent_wavevectors": 6, "frequency_cm-1": 32, "speed_km_per_s": 3.3, "lifetime_ps": 93, "percent_of_heat": 4.5}, {"branch": 3, "at": "q = (0, 0, 1/3)", "equivalent_wavevectors": 2, "frequency_cm-1": 42, "speed_km_per_s": 5.5, "lifetime_ps": 72, "percent_of_heat": 4.3}, {"branch": 2, "at": "q = (0, 1/11, 1/3)", "equivalent_wavevectors": 6, "frequency_cm-1": 35, "speed_km_per_s": 3.6, "lifetime_ps": 64, "percent_of_heat": 3.6}, {"branch": 3, "at": "q = (1/11, 0, 1/3)", "equivalent_wavevectors": 6, "frequency_cm-1": 59, "speed_km_per_s": 5.7, "lifetime_ps": 21, "percent_of_heat": 3.0}, {"branch": 3, "at": "q = (0, 1/11, 1/3)", "equivalent_wavevectors": 6, "frequency_cm-1": 57, "speed_km_per_s": 5.5, "lifetime_ps": 21, "percent_of_heat": 2.7}, {"branch": 1, "at": "q = (0, 1/11, 1/3)", "equivalent_wavevectors": 6, "frequency_cm-1": 30, "speed_km_per_s": 3.2, "lifetime_ps": 57, "percent_of_heat": 2.5}], "heat_capacity_weighted_anharmonic_linewidth_percent_of_frequency": 2.0, "cubic_forces_at_classical_thermal_displacements_percent_of_harmonic": 14, "four_phonon_percent_of_heat_carrying_phonons_scattering": 4, "tunnelling_percent_of_conductivity": 5}, "measured": ["Measured on GdScO3 (Pnma): thermal conductivity 3.5 W/(m K) (350 K, 3-omega)."], "ground_state": {"method": "r²SCAN", "program": "dft", "energy_above_hull_meV_per_atom": 73, "magnetic_order": "antiferromagnetic"}, "notes_on_the_results": {"notes": ["The conductivity would be 4% higher without four-phonon scattering, and unchanged in the relaxation-time approximation.", "Our own correction for the longest sound waves, which phono3py's mesh samples poorly, gives 16% of the conductivity.", "The grains' walls are taken to scatter every phonon. The conductivity in grains includes 0.35 W/(m K) of tunnelling, which was calculated again with the walls' scattering added to the modes' widths. The values by axis within one grain include tunnelling.", "Tunnelling isn't calculated again for the mean values without four-phonon scattering and with one isotope of each element, but is held at 0.35 W/(m K).", "By the fitted force constants, the lowest optical mode at Γ is 128 cm⁻¹, moving the atoms mostly along c, with 96% of its kinetic energy on Gd; and the lowest mode of the waves that double the cell, at q = (1/2, 0, 1/2), is 56 cm⁻¹, with 75% of its kinetic energy on Gd and 19% on O. A mode can be low because its atoms are heavy, so these shares needn't show which atom is held most loosely.", "A separate calculation of its harmonic spectrum, by frozen waves, found no imaginary mode at its own wavevectors.", "The remaining notes are on the crystal's structure and ground state.", "The crystal lies 73 meV per atom above another structure of this formula, a measured one (COD 1539552) in space group Pnma."]}, "run_times": {"this_property": ["Drawing of randomly displaced supercells: 2 s on 4 vCPUs (AMD EPYC).", "r²SCAN single point, 132 runs (spin-polarised): from 11 s (40 atoms, 12 k-points) to 27 s (50 atoms, 9 k-points) on 16 vCPUs (AMD EPYC), summing to 40 min.", "r²SCAN single point, 14 runs (30 atoms, 9 k-points, spin-polarised): 29 to 35 s each on 4 vCPUs (AMD EPYC), summing to 7.4 min.", "PBEsol single point, 2 runs (10 atoms, spin-polarised): 9 s (4×4×4 k-mesh) and 26 s (7×7×7 k-mesh) on 4 vCPUs (AMD EPYC).", "PBEsol relaxation (10 atoms, 4×4×4 k-mesh, spin-polarised, 6 steps): 15 s on 4 vCPUs (AMD EPYC).", "PBEsol single point with band energies (10 atoms, 7×7×7 k-mesh, bands at 90 k-points, spin-polarised): 8 s on 16 vCPUs (AMD EPYC).", "PBEsol single point with band energies (10 atoms, 7×7×7 k-mesh, bands at 49 k-points, spin-polarised): 34 s on 4 vCPUs (AMD EPYC).", "PBEsol DFPT permittivity and Born charges with their ground state (10 atoms, 4×4×4 k-mesh, further k-points of its own for the field's response, spin-polarised): 16 s on 16 vCPUs (AMD EPYC).", "phono3py and FourPhonon, phonon Boltzmann transport with three-phonon scattering and randomly sampled four-phonon processes, after a fit of force constants to given forces (10 atoms, 1,089 three-phonon q-points): 4.8 min on 16 vCPUs (AMD EPYC).", "Together these used 13 vCPU-hours."]}}